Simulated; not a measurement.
{"formula": "C18H17N3OS", "space_group": "P-1", "property": "band gap", "method": {"name": "HSE06, without phonons or spin–orbit coupling, but for the values that name the coupling", "program": "dft", "known_error": ""}, "notes": ["HSE06's band edges were sought on its k-mesh, at points where the ground state's bands lie at or near their edges, and where its own levels pointed to a narrower gap. So a place that symmetry doesn't fix is usually taken from those bands, and is only rough.", "Coordinates of k are in the reciprocal axes of the conventional cell."], "values": {"band_gap_eV": 3.62, "gap_type": "indirect", "valence_top_at": "zone-boundary point k = (0, 0.5, 0.5)", "conduction_bottom_at": "zone-boundary point k = (0, 0, 0.5)", "least_direct_gap_eV": 3.7, "least_direct_gap_at": "near k = (0.39, 0.06, 0.59)", "band_gap_with_spin_orbit_eV": 3.62}, "structure": {"cell": {"a": 8.387, "b": 8.935, "c": 10.614, "alpha": 85.19, "beta": 71.49, "gamma": 79.34}, "sites": [["C", "2i", 0.0064, 0.2853, 0.0272], ["C", "2i", 0.0872, 0.2357, 0.1345], ["C", "2i", 0.0914, 0.0878, 0.1876], ["C", "2i", 0.1464, 0.8916, 0.3555], ["C", "2i", 0.1562, 0.0431, 0.2937], ["C", "2i", 0.1558, 0.3387, 0.186], ["C", "2i", 0.1667, 0.6597, 0.48], ["C", "2i", 0.226, 0.1476, 0.3424], ["C", "2i", 0.2269, 0.2941, 0.2878], ["C", "2i", 0.3134, 0.5321, 0.6283], ["C", "2i", 0.3041, 0.255, 0.6938], ["C", "2i", 0.3123, 0.9748, 0.7465], ["C", "2i", 0.3476, 0.3939, 0.7086], ["C", "2i", 0.3513, 0.1262, 0.7659], ["C", "2i", 0.4095, 0.7139, 0.0401], ["C", "2i", 0.4394, 0.4047, 0.796], ["C", "2i", 0.4413, 0.1401, 0.8531], ["C", "2i", 0.4875, 0.278, 0.869], ["H", "2i", 0.0012, 0.8116, 0.0255], ["H", "2i", 0.0406, 0.0056, 0.1484], ["H", "2i", 0.078, 0.3614, 0.9543], ["H", "2i", 0.1237, 0.6534, 0.9302], ["H", "2i", 0.1164, 0.458, 0.5763], ["H", "2i", 0.1527, 0.4548, 0.1462], ["H", "2i", 0.2182, 0.9872, 0.6939], ["H", "2i", 0.2762, 0.1155, 0.4251], ["H", "2i", 0.2349, 0.2439, 0.6255], ["H", "2i", 0.2814, 0.3741, 0.3263], ["H", "2i", 0.2916, 0.7969, 0.0676], ["H", "2i", 0.264, 0.915, 0.8413], ["H", "2i", 0.375, 0.6012, 0.0448], ["H", "2i", 0.4263, 0.9001, 0.689], ["H", "2i", 0.4745, 0.5135, 0.8041], ["H", "2i", 0.48, 0.7392, 0.9369], ["H", "2i", 0.4801, 0.0392, 0.9077], ["O", "2i", 0.3889, 0.64, 0.6193], ["N", "2i", 0.055, 0.7979, 0.3348], ["N", "2i", 0.0655, 0.6645, 0.4064], ["N", "2i", 0.1966, 0.5372, 0.5607], ["S", "2i", 0.2575, 0.8206, 0.4664]], "relaxed_in": "r²SCAN+rVV10", "starting_structure": "a measured one from the Crystallography Open Database"}, "ground_state": {"method": "r²SCAN+rVV10", "program": "dft", "energy_above_hull_meV_per_atom": 183, "band_gap_eV": 2.9, "magnetic_order": "none"}, "notes_on_the_results": {"notes": ["Spin–orbit coupling doesn't change the gap in r²SCAN on this structure, and so is taken not to change HSE06's.", "The remaining notes are on the crystal's structure and ground state.", "Its volume ends 8% smaller than in the measured structure from which it began. The calculation leaves out thermal and zero-point expansion."]}, "run_times": {"this_property": ["HSE06 single point with band energies (80 atoms, 12 k-points, bands at 7 k-points): 28 s on 32 vCPUs (AMD EPYC).", "r²SCAN single point, 2 runs (80 atoms): 11 s (18 k-points) and 45 s (72 k-points) on 16 vCPUs (Intel Xeon).", "r²SCAN single point with band energies, 3 runs (80 atoms, 18 k-points): from 27 s (bands at 15 k-points) to 53 s (bands at 70 k-points) on 16 vCPUs (Intel Xeon), summing to 1.9 min.", "r²SCAN+SOC single point with band energies (80 atoms, 18 k-points, with a search for the band edges over many further k-points): 32 s on 16 vCPUs (Intel Xeon).", "Together these used 69 vCPU-minutes.", "Of these, the runs added for a study of the band edges with spin–orbit coupling (methods run: r²SCAN, r²SCAN+SOC) used 54 vCPU-minutes.", "A calculation may also rest on runs that weren't added for it."]}}